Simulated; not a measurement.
{"formula": "CePd2Si2", "space_group": "I4/mmm", "property": "optical response and colour of a metal", "method": {"name": "r²SCAN", "program": "dft", "known_error": "In our tests on 21 metals, its reflectance near 633 nm missed the measured one by 4 percentage points in the median, but by 19 to 28 in copper, TiN and AuAl₂, and in an earlier test by 38 in VN."}, "notes": ["The spectrum is that of independent particles, without local fields or spin–orbit coupling. The free electrons' damping isn't calculated, but taken as 0.1 eV. The transitions between bands are smeared by 0.1 eV, and their lifetimes, which would smooth peaks and dips, are left out.", "A reflectance is a flat surface's at normal incidence, and the colour is that of its mirror reflection in daylight. They and ε are means over polarisations. The film is free-standing and has that mean ε, and the sunlight is AM1.5G. The sphere is far smaller than the wavelength, and a value for a range is a mean over photon energy. The dip is the lowest clear local minimum from 390 to 750 nm, and its place is only rough.", "These are the figures of the magnetic order that is given, and can change much with that order. The plasma energy and colour can be far off if the moments are false. Correlation, which makes the electrons of a narrow f band heavier, is left out, so the real plasma energies are probably lower. r²SCAN misplaces the f levels of Ce, so the transitions from or to them are unreliable.", "The lowest plasmon is taken as the first energy at which ε₁ rises through zero with an ε₂ under 2, or under 5 if that zero is sharp. The strongest peak of energy loss can lie far higher. Over 8 eV ε₁ often grazes zero, so the plasmon can be many eV wide, and another zero could have counted. Its energy hasn't been tested against measurement.", "The remaining notes are on the crystal's structure and ground state.", "r²SCAN leaves the 4f electron of trivalent Ce at the Fermi level, which can make an insulator a metal. A partly filled 4f shell has several states in r²SCAN, and a calculation can end in one that is up to 0.1 eV per atom above the lowest.", "r²SCAN can give a metal moments that are too large, or that the real one lacks, and can choose the wrong order."], "caution": "The crystal's structure or ground state is in some doubt; see the notes after the results.", "structure": {"cell": {"a": 4.232, "c": 9.909}, "sites": [["Ce", "2a", 0, 0, 0], ["Pd", "4d", 0, 0.5, 0.25], ["Si", "4e", 0, 0, 0.3809]], "relaxed_in": "r²SCAN", "starting_structure": "a calculated one from the Materials Project"}, "values": {"unscreened_plasma_energy_of_free_electrons_eV": 3.8, "least_unscreened_plasma_energy_over_polarisations_eV": 3.47, "polarisation_of_plasmon_and_onset": "along c", "lowest_plasmon_eV": 14.71, "interband_onset_eV": null, "reflectance_percent": {"450 nm": 35, "550 nm": 54, "633 nm": 62, "650 nm": 62}, "permittivity_at_633_nm": {"ε1": -7.6, "ε2": 14}, "dip_in_reflectance": {"wavelength_nm": 420, "reflectance_percent": 31}, "interband_ε2": {"0.5 eV": 68, "0.75 eV": 58, "1 eV": 35, "1.25 eV": 21, "1.5 eV": 22, "2 eV": 13, "3 eV": 7.5, "5 eV": 8.2}, "plasmonic_quality_−ε1/ε2_at_633_nm": 0.55, "colour_CIELAB": {"L*": 79, "a*": 1, "b*": 21, "C*": 21}, "sunlight_absorbed_by_an_opaque_piece_percent": 41, "daylight_through_a_10_nm_film_percent": 41, "width_of_hyperbolic_range_eV": 0.0, "absorption_of_a_small_sphere_in_water_um2_per_um3": {"400 to 700 nm": 25, "700 to 1350 nm": 5.5}, "mean_interband_ε2_from_800_to_2500_nm": 38}, "ground_state": {"method": "r²SCAN", "program": "dft", "energy_above_hull_meV_per_atom": 0, "magnetic_order": "antiferromagnetic"}, "notes_on_the_results": {"notes": ["The free electrons' plasma energy is 3.80 eV (3.5 across c and 4.3 along c). The plasmon is given for light polarised along c, where the crystal conducts best. That polarisation's ε₁ first rises through zero at 2.87 eV, but with an ε₂ of 4.8 that is too damped to count as a plasmon. With such a loss a zero counts only if its width is under a fifth of its energy, and this one's width is 1.13 eV. The lowest zero that is sharp, or has little loss, is the plasmon at 14.71 eV.", "Up to 8 eV, the mean ε₂ of the transitions between bands has a local peak of 9.3 at 4.0 eV. For light polarised along c, the ε₂ of the transitions between bands is already over 1 at 0.3 eV, the lowest energy that is looked at, so no onset is given. A clear window, in which it stays under 1 just above the plasmon, is looked for only where the plasmon lies under 5 eV.", "At 633 nm, by axis, ε is −5.3 + 15i across c and −12 + 11i along c. Depending on the polarisation, it reflects 57% across c and 72% along c, a contrast of 15 points.", "Between 0.5 and 5 eV, a small sphere of it in water absorbs with its most prominent peak at 2.53 eV, where its cross-section for each volume is 36 μm² per μm³ and ε is −3.5 + 4.9i for the polarisation that absorbs most. By 5 eV that cross-section has risen further, to 48. The sphere's plasmon needs ε₁ near −3.5 and a small ε₂.", "From 2.46 eV to 2.87 eV, ε₁ is negative for one polarisation and positive for another, and that is the widest of several such stretches. But to count as hyperbolic it has to be larger in size than ε₂ in both, and no such range is 0.05 eV wide. Within that stretch it comes nearest at 2.73 eV, where ε is 2.1 + 8.1i across c and −1.3 + 4.7i along c.", "The remaining notes are on the crystal's structure and ground state.", "Learned potentials relaxed some other structures of this formula and put them higher, and DFT didn't calculate them, so one may still be lower."]}, "run_times": {"this_property": ["r²SCAN single point with independent-particle optics (10 atoms, 576 k-points, 97 empty bands, spin-polarised): 45 min on 16 vCPUs (AMD EPYC)."]}}